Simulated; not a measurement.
{"formula": "Y2Zn2InAl", "space_group": "Cm", "property": "orbital make-up of the electronic states", "method": {"name": "r²SCAN, with Löwdin's projections of the states", "program": "our DFT code", "known_error": "In our tests on 61 crystals, our DFT code and VASP agreed within 0.05 eV on a centre and 1 point on a share nine times in ten, but another choice of orbitals often changes a share by 10 to 60% of itself, and typically moves a centre by 0.1 eV, or by 0.3 for an early metal's d and 0.7 for a metal's p."}, "notes": ["Our DFT code projects the states on free atoms' orbitals, made orthogonal by Löwdin's method, and our own script averages over energy, so counts and shares are approximate.", "A shell's centre is the mean energy of the middle 80% of its filled states, over all its element's atoms, and its marks are the means around their 10% and 90% points. Its count includes its share of the bonds, so a formally empty shell has one too.", "In our tests against measurement (in arXiv:1505.05245 and arXiv:2007.11150), r²SCAN put the d states of Zn and Cd 1.6 to 3.2 eV too high.", "Energies are from the Fermi level, and states are counted down to −17 eV. A shell may have gaps between its marks, so its centre is a mean and needn't be a level. Weight in a distant band can pull a mark far out, and the centre too.", "Densities of states are of both spins, and are converged to about 5%, except beside narrow peaks and in dips. Those at the Fermi level are averaged over about 0.1 eV, so beside a steep edge they take in its tail.", "The rest of the states lies in shells that aren't named, such as most elements' outer s, or in no orbital, as between the atoms. Most metals' empty p shells aren't projected on, so their neighbours' counts and shares take in part of that weight.", "The d shell of Y is wide enough to take in part of the neighbours' states, so its weight in the filled states and at the Fermi level can be too high.", "These states are calculated without spin–orbit coupling, which would split In 5p."], "caution": "The crystal's structure or ground state is in some doubt; see the notes after the results.", "values": {"filled_shells": {"Y 4d": {"electrons_per_atom": 2.4, "centre_eV": -2.0, "lower_mark_eV": -5.8, "upper_mark_eV": -0.3}, "Zn 3d": {"electrons_per_atom": 9.9, "centre_eV": -7.43, "lower_mark_eV": -7.6, "upper_mark_eV": -7.3}, "In 5s": {"electrons_per_atom": 1.2, "centre_eV": -6.12, "lower_mark_eV": -8.0, "upper_mark_eV": -2.9}, "In 5p": {"electrons_per_atom": 2.8, "centre_eV": -2.34, "lower_mark_eV": -5.8, "upper_mark_eV": -0.8}, "Al 3p": {"electrons_per_atom": 2.7, "centre_eV": -2.35, "lower_mark_eV": -5.8, "upper_mark_eV": -0.8}}, "states_at_the_fermi_level_per_eV_per_atom": 0.47, "mean_states_per_eV_per_atom_in_ranges_from_the_fermi_level": {"−1.5 to 0 eV": 0.57, "−0.3 to 0 eV": 0.44, "0 to 0.3 eV": 0.54, "0 to 1.5 eV": 0.39}, "shares_at_the_fermi_level_percent": {"Y 4d": 68, "Al 3p": 9, "In 5p": 8, "Zn 3d": 1, "the rest": 14}, "states_at_the_fermi_level_per_eV_per_atom_of_its_element": {"Y 4d": 0.96, "Zn 3d": 0.014, "In 5s": 0.009, "In 5p": 0.23, "Al 3p": 0.26}}, "structure": {"cell": {"a": 10.656, "b": 4.533, "c": 7.224, "beta": 132.02}, "sites": [["Y", "2a", 0, 0, 0], ["Y", "2a", 0.0109, 0, 0.5123], ["Zn", "2a", 0.3282, 0, 0.0512], ["Zn", "2a", 0.3484, 0, 0.6313], ["In", "2a", 0.6721, 0, 0.4023], ["Al", "2a", 0.6758, 0, 0.9456]], "relaxed_in": "r²SCAN", "starting_structure": "a calculated one from the Open Quantum Materials Database"}, "ground_state": {"method": "r²SCAN", "program": "our DFT code", "energy_above_hull_meV_per_atom": 30, "magnetic_order": "ferromagnetic", "kind_of_order_is_decided_in_this_method": false}, "notes_on_the_results": {"notes": ["Within 1.5 eV of the Fermi level the density of states, per eV and atom and averaged over about 0.1 eV, is highest (0.78) at −1.40 eV. It stays above half of that from −2.18 to +0.42 eV, which reaches beyond those 1.5 eV. Within 1.5 eV of the Fermi level it is lowest (0.32) at +0.70 eV.", "The remaining notes are on the crystal's structure and ground state.", "DFT often gives a metal weak moments that the real one lacks, so this one's may not be real."]}, "run_times": {"this_property": ["Our DFT code, r²SCAN single point with density of states (6 atoms, 9×9×9 k-mesh, 17×17×17 k-mesh for the density of states, spin-polarised): 3.0 min on 16 vCPUs (AMD EPYC)."]}}